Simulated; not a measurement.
{"formula": "Na3InBr6", "space_group": "P-31c", "property": "relaxed structure and formation energy", "method": {"name": "r²SCAN+rVV10", "program": "dft"}, "notes": ["A learned potential took the relaxation's first steps, and DFT finished it. No distortion of lower symmetry was looked for, except any that an order of spins or orbitals brings, so the crystal may be unstable against one.", "The hull is built from a list of measured and predicted phases of these elements, in the same method. Most of those were relaxed by a learned potential and then loosely by DFT, which in a few left the potential's cell as it was.", "A label such as Na1 counts that element's sites, in the structure's order.", "The formation energy is relative to bcc Na, fcc In and solid Br₂.", "The gap of a halide in r²SCAN+rVV10 is typically 25 to 35% too narrow, by our tests."], "structure": {"cell": {"a": 7.217, "c": 13.009}, "sites": [["Na", "2a", 0, 0, 0.25], ["Na", "4f", "1/3", "2/3", 0.5348], ["In", "2c", "1/3", "2/3", 0.25], ["Br", "12i", 0.0421, 0.3575, 0.1271]], "relaxed_in": "r²SCAN+rVV10", "before_relaxation": {"source": "a guess, made by putting other elements into another crystal's structure, and relaxing or resizing it with learned potentials", "space_group": "P-31c", "cell": {"a": 7.283, "c": 13.097}, "sites": [["Na", "2a", 0, 0, 0.25], ["Na", "4f", "1/3", "2/3", 0.5355], ["In", "2c", "1/3", "2/3", 0.25], ["Br", "12i", 0.045, 0.3596, 0.1276]]}}, "values": {"formation_energy_eV_per_atom": -1.472, "energy_above_hull_meV_per_atom": 11, "cohesive_energy_eV_per_atom": 2.97, "band_gap_eV": 3.43, "gap_is_direct": false, "least_direct_gap_eV": 3.46, "density_g_per_cm3": 3.75, "volume_Å3_per_atom": 29.34, "magnetic_order": "none", "dimensions_of_bonding": 3, "is_polar": false, "nearest_neighbours_Å": {"In–Br": 2.69, "Na–Br": 2.89}, "neighbours": {"Na1": "6 Br at 2.92 Å [NaBr₆ octahedron, angles 80 to 95°]", "Na2": "6 Br (3 at 2.89 and 3 at 3.02 Å) [NaBr₆ octahedron, angles 77 to 104°]", "In": "6 Br at 2.69 Å [InBr₆ octahedron, angles 88 to 95°]", "Br": "1 In at 2.69 Å and 3 Na (1 at 2.89, 1 at 2.92 and 1 at 3.02 Å)"}, "shortest_distances_of_other_pairs_Å": {"Na–In": 3.7}, "lowest_mixture_of_other_formulas": [{"formula": "NaBr", "space_group": "Fm-3m", "share_of_atoms": 0.6, "formation_energy_eV_per_atom": -1.8, "structure_is_from": "the Materials Project"}, {"formula": "InBr3", "space_group": "C2/m", "share_of_atoms": 0.4, "formation_energy_eV_per_atom": -1.007, "structure_is_from": "the Materials Project"}], "energy_above_that_mixture_meV_per_atom": 11}, "notes_on_the_results": {"notes": ["Through its 6 Br, Na1 shares edges with 3 In, and corners with 12 Na (Na–Br–Na 120 to 140°). Through its 6 Br, Na2 shares a face with 1 In, edges with 3 Na, and corners with 6 Na (Na–Br–Na 120 to 140°) and 3 In. Through its 6 Br, In shares faces with 2 Na, edges with 3 Na, and corners with 6 Na.", "Learned potentials relaxed some other structures of this formula and put them higher, and DFT didn't calculate them. The nearest is in space group Fm-3m, and is estimated to lie about 175 meV per atom higher.", "The relaxed crystal is itself among the listed phases, one built by analogy with a form of Na₃InCl₆.", "No moments survive from a start with parallel spins.", "The band gap is indirect, from a point near k = (0.61, −0.28, 0.08) to Γ. The least direct gap lies at Γ. Here k is in the reciprocal axes of the conventional cell."], "on_the_method": {"known_error": "On compounds with a large volume per atom in our tests, it missed measured formation enthalpies by 0.06 eV per atom and volumes by 1.7% on average. Its competing phases and elements may have used any of our builds. Put on one zero, their energies agreed within 0.13 meV per atom in nine of ten, but about one magnetic run in fifty ended in another state."}}, "run_times": {"relaxation_and_ground_state": ["The learned potential PET-MAD, first guess at the structure, which DFT may not use (20 atoms): 11 s on 4 vCPUs (AMD EPYC).", "r²SCAN+rVV10 single point, 2 runs (20 atoms): 7 s (75 k-points) and 10 s (32 k-points, spin-polarised) on 16 vCPUs (AMD EPYC).", "r²SCAN+rVV10 relaxation (20 atoms, 32 k-points, 5 steps): 10 s on 16 vCPUs (AMD EPYC).", "r²SCAN+rVV10 single point with band energies, 2 runs (20 atoms, 32 k-points): 9 s (bands at 25 k-points) and 11 s (bands at 28 k-points) on 16 vCPUs (AMD EPYC).", "Together these used 13 vCPU-minutes."]}}